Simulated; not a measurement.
{"formula": "C6H10Cu2N20", "space_group": "P2_1/c", "property": "surface energy and band edges", "of": {"face": "(0 1 0)", "termination": "H, with NH2 at 0.70 Å beneath it as cut"}, "method": {"name": "r²SCAN+rVV10 on a slab, with HSE06 for the band edges that are marked so", "program": "dft", "known_error": "Magnets with a gap are untested, and on ten faces of other crystals ionisation energies were on average 0.8 eV too low in r²SCAN and 0.4 eV off in HSE06, and up to 1.7 and 1.1 too low."}, "notes": ["The slab was started in the crystal's magnetic order, and no other was tried at the face.", "The moments are sizes, for each element's outermost atoms, however deep those lie. Each is within a sphere whose radius is about 0.4 of its atom's shortest bond, so a change in that bond at the face changes the value by that alone.", "The cut isn't flat, but goes round some atoms.", "The cut breaks 3.1 Cu–N (2.48 to 2.52 Å) bonds per nm², for the two new faces together.", "The slab's atoms weren't shaken in DFT, so any distortion that orders the orbitals at the face may have been missed. In our tests with a U on six faces whose ions have a choice of orbitals, shaking lowered two surface energies, by 12 and 23%.", "The slab is bare and stoichiometric. A learned potential (PET-OMat) chose its cut and starting positions, from which r²SCAN+rVV10 relaxed it, with its middle held. A reconstruction may have been missed.", "The remaining notes are on the crystal's structure and ground state.", "r²SCAN makes azides too stable beside N₂. So an azide can seem stable though the real one would release energy by giving off N₂.", "Without a U, the gap in r²SCAN+rVV10 of a compound with moments on an open d shell can be several times too narrow.", "r²SCAN+rVV10 can choose the wrong magnetic order, or give one to a crystal that really has none."], "caution": "Some of these results are doubtful; see the notes after them.", "structure": {"cell": {"a": 11.931, "b": 6.164, "c": 10.721, "beta": 96.7}, "sites": [["Cu", "4e", 0.0522, 0.0441, 0.3756], ["C", "4e", 0.2238, 0.0904, 0.2029], ["C", "4e", 0.3969, 0.1421, 0.0964], ["C", "4e", 0.4758, 0.5338, 0.5599], ["N", "4e", 0.0163, 0.6679, 0.2886], ["N", "4e", 0.0657, 0.5415, 0.3594], ["N", "4e", 0.0953, 0.5648, 0.0512], ["N", "4e", 0.1134, 0.079, 0.9293], ["N", "4e", 0.1857, 0.5755, 0.1147], ["N", "4e", 0.2025, 0.0242, 0.3147], ["N", "4e", 0.2702, 0.5861, 0.1771], ["N", "4e", 0.3024, 0.5305, 0.8795], ["N", "4e", 0.3343, 0.0773, 0.1995], ["N", "4e", 0.3825, 0.0018, 0.3106], ["H", "4e", 0.1631, 0.1421, 0.1263], ["H", "4e", 0.3324, 0.1794, 0.0187], ["H", "4e", 0.4299, 0.6872, 0.5455], ["H", "4e", 0.4426, 0.2912, 0.124], ["H", "4e", 0.4559, 0.0574, 0.864]], "relaxed_in": "r²SCAN+rVV10", "starting_structure": "a measured one from the Crystallography Open Database", "slab": {"atoms": 228, "thickness_A": 18.5, "surface_cell": {"a": 10.72, "b": 11.93, "gamma": 96.7}}}, "values": {"surface_energy_J_per_m2": 0.16, "ionisation_energy_eV": 5.38, "electron_affinity_eV": 4.5, "ionisation_energy_hse06_eV": 6.2, "electron_affinity_hse06_eV": 3.55, "gap_at_face_eV": 0.88, "tensile_surface_stress_averaged_over_directions_N_per_m": 0.4, "outer_atoms_move_out_from_slab_middle_A": {"H": -0.72}, "moment_within_spheres_of_topmost_atoms_μB": {"Cu": 0.55}, "their_moment_within_spheres_in_the_crystal_μB": {"Cu": 0.58}}, "ground_state": {"method": "r²SCAN+rVV10", "program": "dft", "energy_above_hull_meV_per_atom": 403, "magnetic_order": "antiferromagnetic", "kind_of_order_is_decided_in_this_method": false}, "notes_on_the_results": {"notes": ["Relaxing moves H atoms by up to 1.4 Å, so the values are of a face that has rearranged, and may no longer end as it was cut.", "The remaining notes are on the crystal's structure and ground state.", "The magnetic order is undecided, since the lowest states are too close to rank with confidence.", "The gap depends on the order: in r²SCAN+rVV10 and on the same k-points, another state, with a net moment of 1.0 μB per formula unit, has a gap that is 0.11 eV narrower."]}, "run_times": {"this_property": ["The learned potential PET-OMat, first guess at the structure, which DFT may not use (76 atoms): 24 s on 4 vCPUs (Intel Xeon).", "The learned potential PET-OMat, screening and relaxations of candidate slabs, 6 runs: from 8 s (at most 96 atoms) to 15 min (at most 200 atoms, 7 faces) on 16 vCPUs (AMD EPYC), summing to 32 min.", "r²SCAN+rVV10 relaxation in a fixed cell, 5 runs (spin-polarised, cell with vacuum): from 9.8 min (228 atoms, 6 k-points, 9 steps) to 47 min (228 atoms, 12 k-points, 20 steps) on 16 vCPUs (Intel Xeon), summing to 1.7 h.", "r²SCAN+rVV10 single point, 10 runs (spin-polarised): from 79 s (76 atoms, 54 k-points) to 15 min (228 atoms, 15 k-points, cell with vacuum) on 16 vCPUs (Intel Xeon), summing to 48 min.", "r²SCAN+rVV10 single point with band energies, 4 runs (spin-polarised): from 27 s (76 atoms, 12 k-points, bands at 1 k-point) to 20 min (228 atoms, 15 k-points, bands at 17 k-points, cell with vacuum) on 16 vCPUs (Intel Xeon), summing to 37 min.", "HSE06 single point with band energies (76 atoms, 12 k-points, bands at 2 k-points, spin-polarised): 2.5 min on 32 vCPUs (Intel Xeon).", "HSE06 single point (152 atoms, 4 k-points, spin-polarised, cell with vacuum): 33 min on 16 vCPUs (Intel Xeon).", "Together these used 68 vCPU-hours.", "These runs were for 3 cuts of its faces together."]}}